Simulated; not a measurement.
{"material": "amorphous Si₇₆P₁₆B₈ oxide", "family": "silicate glasses and oxynitrides", "design": {"base": "Si", "second": "P", "second_percent": 16, "third": "B", "third_percent": 8, "fourth": null, "fourth_percent": 0, "nitrogen": 0}, "nominal_atomic_percent": {"B": 2.63, "O": 67.11, "P": 5.26, "Si": 25.0}, "method": "One cell of this glass, which learned potentials quenched from the melt and DFT then relaxed. One cell's values scatter about the glass's. Springs kept the hot anions from pairing. So fast a quench leaves more disorder than a real glass has, and the composition may really crystallise or unmix. VASP then calculated the cells in r²SCAN+rVV10 at one k-point, without spin. A cell counts as relaxed if no force is over 0.15 eV/Å. A learned potential proposes how the ions follow a strain or a field, and directions in which it slides are pinned. That can leave one cell's modulus a fifth too high. The moduli are Voigt's averages, an upper bound. Neighbours are counted within 1.32 times the cation's usual distance to its three nearest anions, and their means are over the cations. The mean bond length averages each kind of bond's median. The formation energy is from the elements' crystals and molecules, whose runs had their own cutoff and k-meshes, with no correction. The electrons' responses are plain r²SCAN's. The spectrum is of independent electrons on a finer mesh, with the empty bands raised by HSE06's shift. Tauc's line is fitted where α is 30,000 to 200,000 per cm, and no gap is given where it ends well below the cells' lowest transitions. The index is at 633 nm, from ε∞ in a finite field, with that spectrum's dispersion.", "check_against_measurements": {"summary": "Against measurements on dense films and bulk glasses of oxides and oxynitrides, this method's mean error, and its root-mean-square error in a change, were: density 1% low and 5% (45 cases); Young's modulus 18% low and 21% (29 cases); index 1% high and 3% (34 cases); dielectric constant κ 3% low and 37% (76 cases); Tauc gap 13% low and 23% (31 cases, and 1 with no value). Over amorphous materials of all sorts, they were 1% high and 2% for 50 bond lengths, and 1% high and 13% for 53 coordination numbers. No formation energy or thermal conductivity was compared.", "properties": {"density": {"bar": "met", "least_change_taken_as_resolved": "12%"}, "Young's modulus": {"bar": "missed, with an error in a change of 21% (23% among films), against a bar of 11% and 64% for predicting no change", "least_change_taken_as_resolved": "26%"}, "refractive index": {"bar": "missed, with an error in a change of 4.1% among films, against a bar of 3.5% and 19% for predicting no change", "least_change_taken_as_resolved": "7%"}, "dielectric constant κ": {"bar": "missed, with an error in a change of 37% (45% among films), against a bar of 15% and 90% for predicting no change", "least_change_taken_as_resolved": "57%"}, "Tauc gap": {"bar": "missed, with an error in a change of 23%, against a bar of 9% and 39% for predicting no change", "least_change_taken_as_resolved": "26%"}, "mean bond length": {"bar": "missed, with an error in a change of 2.7% among films, against a bar of 2% and 22% for predicting no change", "least_change_taken_as_resolved": "4%"}, "mean coordination number": {"bar": "missed, with an error in a change of 13% (15% among films), against a bar of 10% and 69% for predicting no change", "least_change_taken_as_resolved": "17%"}}}, "atoms_in_the_cell": {"B": 2, "O": 68, "P": 6, "Si": 25}, "density_g_per_cm3": 2.276, "youngs_modulus_gpa": 30.49, "mean_coordination": 3.939, "mean_bond_length_angstrom": 1.6, "formation_energy_ev_per_atom": -2.738, "static_dielectric_constant": 3.783, "refractive_index": 1.478, "tauc_gap_ev": 7.261, "bulk_modulus_gpa": 21.898, "shear_modulus_gpa": 12.024, "electronic_dielectric_constant": 2.16, "hse06_gap_between_levels_at_gamma_ev": 5.657, "failures": [], "structure_from_the_learned_potential": {"cubic_cell_side_angstrom": 11.352, "positions_angstrom": {"B": [[8.587, 4.467, 0.498], [8.955, 4.414, 4.41]], "O": [[7.918, 3.939, 5.199], [1.469, 4.803, 8.003], [11.225, 8.343, 10.069], [7.533, 0.75, 3.164], [5.527, 1.01, 10.009], [4.418, 3.349, 3.878], [0.659, 3.291, 6.07], [5.264, 0.952, 4.221], [9.923, 4.721, 0.492], [5.66, 5.526, 1.333], [1.514, 8.816, 1.795], [3.674, 1.384, 2.154], [9.982, 8.259, 0.946], [8.682, 8.808, 10.288], [4.733, 3.206, 9.008], [7.002, 10.806, 5.314], [7.545, 9.501, 8.021], [10.774, 4.035, 9.564], [2.26, 6.645, 3.224], [11.184, 7.224, 3.796], [7.653, 4.837, 10.887], [3.432, 7.015, 0.923], [5.237, 3.36, 6.426], [5.742, 8.18, 1.209], [10.859, 6.472, 8.238], [5.802, 5.366, 8.209], [8.287, 10.028, 1.744], [10.791, 10.21, 2.47], [3.576, 0.348, 8.125], [1.58, 10.771, 3.684], [9.545, 2.314, 6.448], [9.669, 7.202, 5.933], [3.256, 1.877, 11.004], [5.689, 7.787, 8.396], [5.297, 6.525, 10.407], [3.649, 10.157, 5.6], [5.914, 10.234, 3.057], [0.702, 5.601, 10.618], [3.801, 8.758, 2.871], [4.066, 10.838, 0.308], [3.51, 6.468, 8.586], [11.326, 1.294, 4.636], [2.626, 9.131, 7.401], [8.414, 11.351, 9.829], [6.448, 0.308, 0.881], [1.491, 11.342, 6.324], [5.972, 7.68, 3.734], [1.87, 8.293, 5.173], [3.042, 4.466, 5.853], [4.177, 7.689, 5.823], [1.627, 0.046, 1.137], [10.106, 3.674, 4.273], [10.48, 1.456, 10.115], [10.351, 10.463, 11.125], [7.848, 3.897, 1.55], [5.325, 5.55, 5.037], [8.975, 0.973, 0.753], [8.911, 5.697, 3.912], [0.987, 5.856, 5.601], [7.311, 3.229, 7.809], [0.657, 3.307, 0.501], [8.271, 7.008, 8.12], [5.484, 3.203, 0.146], [2.677, 1.574, 4.593], [9.01, 8.317, 3.49], [6.8, 7.622, 6.087], [9.322, 4.807, 7.118], [6.257, 9.876, 10.291]], "P": [[11.244, 4.266, 11.079], [9.624, 0.482, 10.738], [3.097, 8.767, 5.979], [10.145, 8.881, 10.86], [4.93, 6.508, 8.878], [6.462, 11.328, 4.073]], "Si": [[5.014, 6.831, 0.622], [7.826, 0.21, 1.647], [4.681, 2.332, 10.356], [0.338, 5.332, 9.011], [2.708, 7.794, 2.145], [1.418, 0.565, 4.814], [7.108, 7.995, 7.616], [1.253, 6.929, 4.455], [7.699, 9.905, 9.572], [5.532, 11.12, 11.02], [10.731, 2.61, 5.356], [3.074, 0.718, 0.794], [1.048, 10.321, 2.23], [8.458, 3.499, 6.698], [9.561, 9.187, 2.244], [1.558, 4.571, 6.414], [4.499, 4.181, 5.263], [3.976, 1.8, 3.666], [6.503, 4.322, 0.647], [5.401, 8.753, 2.696], [9.654, 7.073, 4.315], [5.592, 7.111, 5.168], [9.533, 6.384, 7.337], [2.858, 10.858, 7.089], [5.76, 3.737, 7.893]]}}, "structure_relaxed_by_dft": {"cubic_cell_side_angstrom": 11.337, "positions_angstrom": {"B": [[8.576, 4.454, 0.506], [8.932, 4.402, 4.407]], "O": [[7.895, 3.946, 5.213], [1.479, 4.784, 8.01], [11.216, 8.321, 10.069], [7.518, 0.757, 3.16], [5.52, 1.03, 9.994], [4.411, 3.341, 3.862], [0.643, 3.308, 6.052], [5.266, 0.953, 4.226], [9.913, 4.692, 0.502], [5.654, 5.542, 1.329], [1.489, 8.803, 1.795], [3.678, 1.364, 2.153], [9.955, 8.248, 0.945], [8.68, 8.8, 10.261], [4.709, 3.226, 9.0], [6.998, 10.77, 5.291], [7.544, 9.497, 7.995], [10.756, 4.014, 9.562], [2.267, 6.648, 3.236], [11.167, 7.223, 3.8], [7.641, 4.841, 10.878], [3.414, 7.016, 0.914], [5.236, 3.35, 6.412], [5.728, 8.189, 1.178], [10.852, 6.458, 8.244], [5.778, 5.37, 8.178], [8.262, 10.018, 1.733], [10.762, 10.2, 2.473], [3.685, 0.332, 8.091], [1.575, 10.74, 3.698], [9.525, 2.306, 6.447], [9.655, 7.188, 5.933], [3.236, 1.879, 10.993], [5.688, 7.784, 8.388], [5.246, 6.498, 10.373], [3.672, 10.131, 5.578], [5.894, 10.238, 3.04], [0.708, 5.569, 10.625], [3.784, 8.77, 2.849], [4.054, 10.825, 0.297], [3.497, 6.491, 8.521], [11.316, 1.277, 4.652], [2.677, 9.116, 7.4], [8.407, 0.002, 9.831], [6.438, 0.317, 0.868], [1.533, 11.326, 6.341], [5.954, 7.679, 3.705], [1.863, 8.297, 5.185], [3.044, 4.459, 5.847], [4.163, 7.658, 5.787], [1.614, 0.047, 1.147], [10.069, 3.641, 4.256], [10.489, 1.438, 10.102], [10.331, 10.441, 11.119], [7.822, 3.879, 1.557], [5.325, 5.535, 5.009], [8.976, 0.975, 0.753], [8.904, 5.686, 3.904], [0.994, 5.861, 5.611], [7.298, 3.233, 7.822], [0.65, 3.275, 0.508], [8.256, 6.996, 8.115], [5.466, 3.21, 0.146], [2.679, 1.563, 4.592], [8.984, 8.307, 3.489], [6.788, 7.604, 6.071], [9.321, 4.796, 7.12], [6.248, 9.869, 10.266]], "P": [[11.229, 4.24, 11.076], [9.621, 0.479, 10.728], [3.11, 8.752, 5.968], [10.133, 8.864, 10.848], [4.909, 6.511, 8.844], [6.451, 11.311, 4.064]], "Si": [[4.995, 6.834, 0.603], [7.813, 0.221, 1.641], [4.658, 2.343, 10.341], [0.34, 5.312, 9.013], [2.693, 7.79, 2.141], [1.424, 0.552, 4.829], [7.103, 7.988, 7.598], [1.251, 6.933, 4.464], [7.69, 9.897, 9.549], [5.519, 11.114, 10.992], [10.71, 2.599, 5.352], [3.059, 0.715, 0.794], [1.035, 10.31, 2.241], [8.444, 3.496, 6.706], [9.533, 9.177, 2.244], [1.561, 4.569, 6.415], [4.497, 4.171, 5.248], [3.975, 1.789, 3.664], [6.486, 4.327, 0.652], [5.386, 8.759, 2.669], [9.634, 7.067, 4.315], [5.587, 7.097, 5.139], [9.526, 6.374, 7.339], [2.915, 10.835, 7.082], [5.745, 3.736, 7.884]]}}, "run_times": ["melt and quench on the learned potential PET-MAD-S 1.6 (with VASP's single points, to correct its pressure), 6 runs (100 to 101 atoms): 8,097 to 10,978 s each on 4 vCPUs (AMD EPYC).", "r²SCAN+rVV10 relaxation in VASP, 6 runs (100 to 101 atoms): 284 to 616 s each on 16 vCPUs (AMD EPYC, Intel Xeon).", "r²SCAN response to a field in VASP, 4 runs (100 to 101 atoms): 1,090 to 1,858 s each on 16 vCPUs (AMD EPYC).", "r²SCAN response to a field in VASP (again, by damped steps, as the Born charges had missed their sum rule), 4 runs (100 to 101 atoms): 1,343 to 3,981 s each on 16 vCPUs (AMD EPYC, Intel Xeon).", "r²SCAN+rVV10 force constants in VASP, 4 runs (100 to 101 atoms): 608 to 1,635 s each on 16 vCPUs (AMD EPYC).", "r²SCAN+rVV10 elastic constants in VASP, 6 runs (100 to 101 atoms): 763 to 1,306 s each on 16 vCPUs (AMD EPYC, Intel Xeon).", "HSE06 levels in VASP, 4 runs (100 to 101 atoms): 161 to 236 s each on 16 vCPUs (AMD EPYC).", "r²SCAN optical spectrum in VASP, 4 runs (100 to 101 atoms): 383 to 700 s each on 16 vCPUs (AMD EPYC, Intel Xeon)."]}